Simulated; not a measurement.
{"formula": "ZnCO3", "space_group": "R-3c", "property": "point defect", "of": {"defect": "interstitial O"}, "method": {"name": "HSE06 supercell at one k-point, with the atoms held where r²SCAN left them after a search in PBEsol, and corrected for its size", "program": "VASP 6.6.1, with our DFT code for the band gap and the permittivities, and pydefect 0.10.1 for the correction", "known_error": "This sort of defect wasn't checked systematically, but donors' levels deeper than 0.1 eV were 0.3 eV from measured ones on average, and anion vacancies' 0.5 eV."}, "notes": ["Charges from +2 to −2 were calculated, in a supercell of 110 atoms whose images lie 10.3 Å apart. There, at one mean-value k-point, away from Γ, VASP relaxed 16 defect structures with PBEsol, and then, with r²SCAN, the best at each charge that the defect held. A relaxation stops, often at its first step in the second functional, once it is predicted to gain under 4 meV more in the first or 8 meV in the second, and that gain is counted. One that runs out of steps may have up to 50 meV left. The size correction (after Kumagai and Oba) uses a static permittivity of 8.9 to 10.1 by axis.", "Each charge's spin was chosen at a k-point that splits degenerate levels, and in PBEsol unless another came close there, so a higher one may be the true one. Only its likeliest places were calculated, so a lower one may have been missed. Only the nearest neighbours are listed, so longer bonds may be left out.", "The remaining notes are on the crystal's structure and ground state.", "The gap in r²SCAN is typically 20 to 30% too narrow, by our tests."], "caution": "Some of these results are doubtful; see the notes after them.", "values": {"host_band_gap_eV": 5.83, "stable_charges": [1, 0, -2], "further_charges_may_be_stable": true, "transition_levels": [{"charges": "+1/0", "above_valence_band_eV": 0.35, "below_conduction_band_eV": 5.47}, {"charges": "0/-2", "above_valence_band_eV": 2.79, "below_conduction_band_eV": 3.04}]}, "structure": {"cell": {"a": 4.65, "c": 14.959}, "sites": [["Zn", "6b", 0, 0, 0], ["C", "6a", 0, 0, 0.25], ["O", "18e", 0.2763, 0, 0.25]], "relaxed_in": "r²SCAN", "starting_structure": "a measured one from the Crystallography Open Database"}, "ground_state": {"method": "r²SCAN", "program": "our DFT code", "energy_above_hull_meV_per_atom": 0, "magnetic_order": "none"}, "notes_on_the_results": {"notes": ["VASP then ran HSE06 on five of the defect's structures and on the perfect cell, with the atoms held. Those are the states that were stable in r²SCAN or might become so, and the hybrid hasn't tested any other charge. The valence-band top is the perfect cell's highest level, moved by r²SCAN's step from its k-point to the true top, and the gap of 5.8 eV is HSE06's by our DFT code.", "As the Fermi level rises through the gap, the defect's charge goes from +1 to 0, then −2. (+1/0) lies 0.35 eV above the valence-band top and 5.47 eV below the conduction-band bottom. (0/−2) lies 2.79 eV above the valence-band top and 3.04 eV below the conduction-band bottom. It takes more than one electron at once, but there the charge −1 lies 0.02 eV higher, so near that a negative U isn't shown.", "Counting from the valence-band top, the study from r²SCAN's energies, in the same gap, has (+1/0) at 0.69 eV; (0/−1) at 2.64 eV; (−1/−2) at 2.84 eV.", "At a charge of −2, it has 1 C at 1.36 Å and 2 Zn at 1.97 to 2.11 Å, and one O atom has moved 0.8 Å away from it. At a charge of 0, it has 1 O at 1.42 Å. At a charge of +1, with one unpaired electron and 71% of the atoms' spin on two O, it has 1 O at 1.37 Å.", "At a charge of +1, HSE06 leaves a force of 2.1 eV/Å, net of any in the perfect cell, on an atom, so that state might gain up to some tenths of an eV by relaxing.", "HSE06 often makes so wide a gap too narrow, by a few tenths of an eV or, in the widest, by over 2 eV, so levels may lie further from one edge or both than is given, and one just inside the true gap may be missed.", "The remaining notes are on the crystal's structure and ground state.", "Learned potentials relaxed some other structures of this formula and put them higher, and DFT didn't calculate them, so one may still be lower."]}, "run_times": {"this_property": ["Our DFT code, r²SCAN single point (10 atoms, 100 k-points): 6 s on 4 vCPUs (AMD EPYC).", "Our DFT code, HSE06 single point with band energies (10 atoms, 4×4×4 k-mesh, bands at 2 k-points): 12 s on 16 vCPUs (AMD EPYC).", "Our DFT code, r²SCAN single point with band energies (10 atoms, 200 k-points, bands at 4 k-points): 6 s on 4 vCPUs (AMD EPYC).", "Our DFT code, r²SCAN DFPT Γ-point phonons, permittivity and Born charges with their ground state (10 atoms, 100 k-points, further k-points of its own for the field's response): 12 s on 16 vCPUs (AMD EPYC).", "pydefect, finite-size charge corrections, 19 runs: 2 to 3 s each on 4 vCPUs, summing to 44 s.", "Its runs, timed or not, include those on the perfect crystal, and the semilocal search for the defect's structures."]}}